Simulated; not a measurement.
{"formula": "Hf6Co23", "space_group": "Fm-3m", "property": "Bader charges", "method": {"name": "r²SCAN, with Bader's analysis of the density", "program": "our DFT code", "known_error": "In our tests on over 100 crystals, our DFT code's and VASP's mean charges of an element differed by 0.01 e in the median, and by about 0.3 e at most, in perchlorates, where our DFT code's match a calculation with all the electrons."}, "notes": ["Sites are numbered by element in the order of the structure's list, and are given only where an element's atoms differ by 0.05 e or more.", "A Bader charge is not an oxidation state: in a salt it's usually smaller, and in an alloy it also counts how the atoms share the space.", "Our own script averages the atoms' charges, and gives any maximum of the density on a bond between two like atoms of a non-metal or metalloid to those atoms.", "Electrons between the atoms, as in an electride, count as an atom's unless the density has a maximum there.", "The values leave out spin–orbit coupling.", "The remaining notes are on the crystal's structure and ground state.", "r²SCAN can give a metal moments that are too large, or that the real one lacks, and can choose the wrong order."], "values": {"mean_charges_e": {"Hf": 1.49, "Co": -0.39}, "charges_of_unlike_sites_e": {"Co1": -0.12, "Co2": -0.31, "Co3": -0.33, "Co4": -0.54}, "mean_basin_volumes_Å3": {"Hf": 14.6, "Co": 12.4}}, "structure": {"cell": {"a": 11.414}, "sites": [["Hf", "24e", 0.2902, 0, 0], ["Co", "4a", 0, 0, 0], ["Co", "24d", 0, 0.25, 0.25], ["Co", "32f", 0.1218, 0.1218, 0.1218], ["Co", "32f", 0.3265, 0.3265, 0.3265]], "relaxed_in": "r²SCAN", "starting_structure": "a calculated one from the Materials Project"}, "ground_state": {"method": "r²SCAN", "program": "our DFT code", "energy_above_hull_meV_per_atom": 0, "magnetic_order": "ferromagnetic"}, "run_times": {"this_property": ["Our DFT code, r²SCAN single point with Bader charges (29 atoms, 6×6×6 k-mesh, spin-polarised): 85 s on 16 vCPUs (AMD EPYC)."]}}